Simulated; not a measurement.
{"formula": "CuBSe2", "space_group": "Pna2_1", "property": "point defect", "of": {"defect": "Br on Se's site", "site": ["Se", "4a", 0.0577, 0.6044, 0.6558]}, "method": {"name": "HSE06 supercell at one k-point, with the atoms held where r²SCAN left them after a search in PBEsol, and corrected for its size", "program": "VASP 6.6.1, with our DFT code for the band gap and the permittivities, and pydefect 0.10.1 for the correction"}, "notes": ["Only the nearest neighbours are listed, so longer bonds may be left out.", "The remaining notes are on the crystal's structure and ground state.", "r²SCAN puts Cu's and Ag's filled d levels too high, so such a compound's gap is typically 0.6 to 1.1 eV too narrow, and can close."], "caution": "Some of these results are doubtful; see the notes after them.", "values": {"host_band_gap_eV": 2.6, "stable_charges": [1, 0, -1], "transition_levels": [{"charges": "+1/0", "above_valence_band_eV": 1.38, "below_conduction_band_eV": 1.22}, {"charges": "0/-1", "above_valence_band_eV": 2.02, "below_conduction_band_eV": 0.58}]}, "structure": {"cell": {"a": 6.137, "b": 7.381, "c": 5.986}, "sites": [["Cu", "4a", 0.0876, 0.1257, 0], ["B", "4a", 0.0647, 0.6266, 0.0084], ["Se", "4a", 0.0577, 0.6044, 0.6558], ["Se", "4a", 0.1072, 0.144, 0.607]], "relaxed_in": "r²SCAN", "starting_structure": "a calculated one from the Alexandria database"}, "ground_state": {"method": "r²SCAN", "program": "our DFT code", "energy_above_hull_meV_per_atom": 44, "magnetic_order": "none"}, "notes_on_the_results": {"notes": ["Charges from +1 to −1 were calculated, in a supercell of 64 atoms whose images lie 11.3 Å apart. There, at one mean-value k-point, away from Γ, VASP relaxed 13 defect structures with PBEsol, and then, with r²SCAN, the best at each charge that the defect held. A relaxation stops, often at its first step in the second functional, once it is predicted to gain under 4 meV more in the first or 8 meV in the second, and that gain is counted. One that runs out of steps may have up to 50 meV left. The size correction (after Kumagai and Oba) uses a static permittivity of 9.3 to 9.8 by axis. Of two sites it is on the one that is lowest at a charge of +1, by 0.00 eV in PBEsol. Its other charges were started only there, and on another site its levels may differ.", "VASP then ran HSE06 on four of the defect's structures and on the perfect cell, with the atoms held. Those are the states that were stable in r²SCAN or might become so, and the hybrid hasn't tested any other charge. The valence-band top is the perfect cell's highest level, moved by r²SCAN's step from its k-point to the true top, and the gap of 2.6 eV is HSE06's by our DFT code.", "As the Fermi level rises through the gap, the defect's charge goes from +1 to 0, then −1. (+1/0) lies 1.38 eV above the valence-band top and 1.22 eV below the conduction-band bottom. (0/−1) lies 2.02 eV above the valence-band top and 0.58 eV below the conduction-band bottom.", "Counting from the valence-band top, the study from r²SCAN's energies, in the same gap, has (+1/0) at 1.36 eV; (0/−1) at 1.88 eV.", "At a charge of +1, it has 1 B at 2.06 Å and 2 Cu at 2.51 Å, where Se had 2 B at 2.06 to 2.12 Å and 2 Cu at 2.37 Å (of which 1 B is now 2.86 Å away). At a charge of 0, with one unpaired electron and 61% of the atoms' spin on one B, it has 1 B at 2.04 Å and 2 Cu at 2.49 Å, where Se had 2 B at 2.06 to 2.12 Å and 2 Cu at 2.37 Å (of which 1 B is now 2.86 Å away). At a charge of −1, it has 1 B at 2.06 Å and 2 Cu at 2.48 to 2.55 Å, where Se had 2 B at 2.06 to 2.12 Å and 2 Cu at 2.37 Å (of which 1 B is now 3.37 Å away), and one B atom has moved 1.1 Å away from the defect's site.", "HSE06 often makes so wide a gap too narrow, by a few tenths of an eV or, in the widest, by over 2 eV, so levels may lie further from one edge or both than is given, and one just inside the true gap may be missed.", "Another form of this crystal is 2 meV per atom lower, so this one may be unstable to a distortion that this supercell can't hold."], "on_the_method": {"known_error": "Twenty donors' levels were 0.13 eV from measured ones on average, but the eight deeper than 0.1 eV were 0.3 off and the worst 1.2."}}, "run_times": {"this_property": ["Our DFT code, r²SCAN single point (16 atoms, 36 k-points): 13 s on 4 vCPUs (AMD EPYC).", "Our DFT code, HSE06 single point with band energies (16 atoms, 32 k-points, bands at 4 k-points): 2.3 min on 16 vCPUs (AMD EPYC).", "Our DFT code, r²SCAN single point with band energies (16 atoms, 64 k-points, bands at 4 k-points): 21 s on 4 vCPUs (AMD EPYC).", "Our DFT code, r²SCAN DFPT Γ-point phonons, permittivity and Born charges with their ground state (16 atoms, 72 k-points, further k-points of its own for the field's response): 2.1 min on 16 vCPUs (AMD EPYC).", "pydefect, finite-size charge corrections, 18 runs: 2 to 3 s each on 4 vCPUs (AMD EPYC), summing to 39 s.", "Its runs, timed or not, include those on the perfect crystal, and the semilocal search for the defect's structures."]}}